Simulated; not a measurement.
{"formula": "MnCuAl2", "space_group": "P4/mmm", "property": "Bader charges", "method": {"name": "r²SCAN, with Bader's analysis of the density", "program": "our DFT code", "known_error": "In our tests on over 100 crystals, our DFT code's and VASP's mean charges of an element differed by 0.01 e in the median, and by about 0.3 e at most, in perchlorates, where our DFT code's match a calculation with all the electrons."}, "notes": ["A Bader charge is not an oxidation state: in a salt it's usually smaller, and in an alloy it also counts how the atoms share the space.", "Our own script averages the atoms' charges, and gives any maximum of the density on a bond between two like atoms of a non-metal or metalloid to those atoms.", "Electrons between the atoms, as in an electride, count as an atom's unless the density has a maximum there.", "The remaining notes are on the crystal's structure and ground state.", "r²SCAN can give a metal moments that are too large, or that the real one lacks, and can choose the wrong order."], "structure": {"cell": {"a": 3.915, "c": 3.468}, "sites": [["Mn", "1a", 0, 0, 0], ["Cu", "1c", 0.5, 0.5, 0], ["Al", "2e", 0, 0.5, 0.5]], "relaxed_in": "r²SCAN", "starting_structure": "a calculated one from the Alexandria database"}, "values": {"mean_charges_e": {"Mn": -0.58, "Cu": -1.25, "Al": 0.91}, "mean_basin_volumes_Å3": {"Mn": 15.7, "Cu": 17.0, "Al": 10.2}}, "ground_state": {"method": "r²SCAN", "program": "our DFT code", "energy_above_hull_meV_per_atom": 0, "magnetic_order": "ferromagnetic"}, "notes_on_the_results": {"notes": ["The remaining notes are on the crystal's structure and ground state.", "The crystal's relaxation began in space group Cmmm with 4 atoms in the primitive cell, and ended within 0.03 Å of the higher symmetry of space group P4/mmm."]}, "run_times": {"this_property": ["Our DFT code, r²SCAN single point with Bader charges (4 atoms, 3,744 k-points, spin-polarised): 1.7 min on 4 vCPUs (Intel Xeon)."]}}